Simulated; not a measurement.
{"formula": "KCa2(HPO4)(H2PO4)3·2H2O", "space_group": "P1", "property": "spontaneous polarisation and its reversal", "method": {"name": "r²SCAN, by the Berry phase along a path from a relaxed non-polar structure, at 0 K", "program": "The DFT code, with our own scripts for that structure, the path, the branch and the barrier", "known_error": "In our only test against measurement of a route that moves protons, the tilting of thiourea's molecules, the polarisation was 1.9 times the measured one, and in ice a route that passes them between molecules gave one opposite to the molecules' own dipoles."}, "notes": ["The polarisation is the change from the reference, a non-polar structure halfway to the reversed crystal, on the one branch that the Berry phase follows over 7 points of a path from there to the crystal, which are interpolated and not relaxed. It is the charge that this route carries, and one that moves other atoms, or turns whole molecules, can give another size or the opposite sign.", "Protons move on this route. One that turns whole molecules or groups right over isn't tried, and may be far easier, with a polarisation of another size or the opposite sign.", "The components add as vectors along the cell's oblique axes, and so aren't projections.", "The reference was relaxed with its symmetry held, and is given with its own axes, origin and order of sites.", "The reference is the top of the path. Another route could be easier.", "The ideal field comes from the path's steepest slope of the energy against the polarisation, with the whole crystal turning over at once. Real crystals switch at far lower fields, by moving the walls between domains, if they don't break down first.", "References were sought only in the crystal's primitive cell. An antipolar order that needs a larger cell wasn't tried, and could lie far lower, even below the crystal.", "The remaining notes are on the crystal's structure and ground state.", "The gap in r²SCAN is typically 20 to 30% too narrow, by our tests."], "values": {"spontaneous_polarisation_μC_per_cm2": 3.3, "switching_barrier_upper_bound_meV_per_atom": 3.8, "polar_well_depth_upper_bound_meV_per_atom": 3.8, "ideal_switching_field_upper_bound_MV_per_cm": 26.1, "its_components_along_the_axes_μC_per_cm2": {"a": -3.0, "b": 2.9, "c": 0.5}, "quanta_between_branches_μC_per_cm2": {"a": 23.8, "b": 26.3, "c": 51.6}, "shifts_along_the_polarisation_Å": {"K": 0.24, "Ca1": -0.04, "Ca2": -0.03, "H1": -0.01, "H2": -0.04, "H3": -0.09, "H4": -0.02, "H5": 0.11, "H6": -0.01, "H7": -0.03, "H8": -0.03, "H9": -0.01, "H10": -0.02, "H11": 0.23, "P1": -0.04, "P2": -0.04, "P3": 0.09, "P4": 0.13, "O1": -0.02, "O2": -0.05, "O3": 0.04, "O4": -0.03, "O5": -0.04, "O6": -0.05, "O7": -0.03, "O8": 0.05, "O9": 0.09, "O10": 0.06, "O11": 0.09, "O12": 0.0, "O13": -0.04, "O14": -0.04, "O15": -0.03, "O16": 0.09, "O17": -0.05, "O18": -0.04}, "reference_band_gap_eV": 6.09, "reference_energy_above_the_crystal_meV_per_atom": 3.8, "reference_structure": {"space_group": "P-1", "cell": {"a": 5.691, "b": 6.266, "c": 12.063, "alpha": 76.35, "beta": 84.37, "gamma": 64.44}, "sites": [["K", "1a", 0, 0, 0], ["Ca", "2i", 0.498, 0.7028, 0.601], ["H", "1c", 0, 0.5, 0], ["H", "1d", 0.5, 0, 0], ["H", "1e", 0.5, 0.5, 0], ["H", "2i", 0.1189, 0.0664, 0.2973], ["H", "2i", 0.1307, 0.4137, 0.6908], ["H", "2i", 0.232, 0.3111, 0.1964], ["H", "2i", 0.4606, 0.0601, 0.2015], ["P", "2i", 0.0034, 0.2124, 0.5975], ["P", "2i", 0.35, 0.3782, 0.8656], ["O", "2i", 0.034, 0.5965, 0.3296], ["O", "2i", 0.0384, 0.9668, 0.6844], ["O", "2i", 0.0773, 0.5427, 0.9051], ["O", "2i", 0.2463, 0.6786, 0.4688], ["O", "2i", 0.2585, 0.1437, 0.5351], ["O", "2i", 0.3474, 0.1691, 0.2504], ["O", "2i", 0.3626, 0.4325, 0.7363], ["O", "2i", 0.3965, 0.1062, 0.9084], ["O", "2i", 0.4355, 0.5888, 0.0816]]}}, "structure": {"cell": {"a": 5.65, "b": 6.231, "c": 12.24, "alpha": 76.39, "beta": 84.56, "gamma": 65.21}, "sites": [["K", "1a", -0.0097, -0.0017, 0.0141], ["Ca", "1a", 0.5106, 0.6839, 0.5696], ["Ca", "1a", 0.513, 0.2771, 0.3705], ["H", "1a", 0.1303, 0.056, 0.2669], ["H", "1a", 0.1415, 0.3958, 0.6577], ["H", "1a", 0.2859, 0.3084, 0.1684], ["H", "1a", 0.4679, 0.0413, 0.1713], ["H", "1a", 0.4682, 0.0083, 0.9491], ["H", "1a", 0.486, 0.4714, 0.9648], ["H", "1a", 0.5412, 0.9192, 0.7639], ["H", "1a", 0.7862, 0.6779, 0.7738], ["H", "1a", 0.8747, 0.5687, 0.2787], ["H", "1a", 0.8881, 0.9171, 0.6717], ["H", "1a", 0.9564, 0.4946, 0.9875], ["P", "1a", 0.0083, 0.7701, 0.3708], ["P", "1a", 0.0139, 0.193, 0.5655], ["P", "1a", 0.3326, 0.3723, 0.8333], ["P", "1a", 0.6259, 0.6149, 0.1093], ["O", "1a", 0.0413, 0.5788, 0.2993], ["O", "1a", 0.048, 0.947, 0.6502], ["O", "1a", 0.0637, 0.5307, 0.8686], ["O", "1a", 0.2577, 0.6623, 0.4367], ["O", "1a", 0.2694, 0.1251, 0.5041], ["O", "1a", 0.3664, 0.1529, 0.2208], ["O", "1a", 0.3766, 0.4147, 0.7077], ["O", "1a", 0.3779, 0.0937, 0.8724], ["O", "1a", 0.4149, 0.5672, 0.0634], ["O", "1a", 0.5509, 0.3911, 0.8949], ["O", "1a", 0.5851, 0.8811, 0.0653], ["O", "1a", 0.6404, 0.5484, 0.237], ["O", "1a", 0.6618, 0.8097, 0.7185], ["O", "1a", 0.7534, 0.8393, 0.4327], ["O", "1a", 0.763, 0.3026, 0.5005], ["O", "1a", 0.9035, 0.4464, 0.0681], ["O", "1a", 0.9764, 0.0145, 0.2832], ["O", "1a", 0.9777, 0.3863, 0.6364]], "relaxed_in": "r²SCAN", "starting_structure": "a calculated one from the Materials Project"}, "ground_state": {"method": "r²SCAN", "program": "dft", "energy_above_hull_meV_per_atom": 1, "magnetic_order": "none"}, "notes_on_the_results": {"notes": ["The shifts of the crystal's sites run from the reference to the crystal, and are measured from the mean of the O atoms. The largest shift in any direction is 0.56 Å, of K.", "The path has a gap at every point that was calculated."]}, "run_times": {"this_property": ["r²SCAN relaxation (36 atoms, 30 k-points, 9 steps): 23 s on 16 vCPUs (AMD EPYC).", "r²SCAN single point (36 atoms, 126 k-points): 19 s on 16 vCPUs (AMD EPYC).", "r²SCAN single point with band energies, 3 runs (36 atoms, 30 k-points): from 6 s (bands at 22 k-points) to 25 s (bands at 134 k-points) on 16 vCPUs (AMD EPYC), summing to 40 s.", "r²SCAN single point with Berry-phase polarisation, 7 runs (36 atoms, 40 k-points): 10 to 18 s each on 16 vCPUs (AMD EPYC), summing to 1.7 min.", "Together these used 49 vCPU-minutes."]}}